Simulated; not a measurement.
{"formula": "Sr2FePt4Ge3", "space_group": "P-4m2", "property": "altermagnetism and spin splitting", "method": {"name": "r²SCAN", "program": "dft", "known_error": "Its classing of a given order agreed with a second analysis for all 137 antiferromagnets in our tests, so it is as sure as the calculated order and structure."}, "notes": ["In the calculated order, spins are opposed in half of the Fe–Fe pairs at 4.37 Å and in all at 6.18 Å. The real crystal's pattern can be another.", "The values leave out spin–orbit coupling.", "The remaining notes are on the crystal's structure and ground state.", "r²SCAN puts the magnetic metals Cr, Fe and Co too low in energy beside many of their compounds, so one that has been made can seem unstable, most of all where that element is among its competing phases.", "r²SCAN can give a metal moments that are too large, or that the real one lacks, and can choose the wrong order."], "caution": "The crystal's structure or ground state is in some doubt; see the notes after the results.", "values": {"is_altermagnet": false, "largest_spin_moment_within_a_sphere_μB": 3.25}, "structure": {"cell": {"a": 4.366, "c": 10.194}, "sites": [["Sr", "2g", 0, 0.5, 0.248], ["Fe", "1a", 0, 0, 0], ["Pt", "1c", 0.5, 0.5, 0.5], ["Pt", "1d", 0, 0, 0.5], ["Pt", "2g", 0, 0.5, 0.8742], ["Ge", "1b", 0.5, 0.5, 0], ["Ge", "2g", 0, 0.5, 0.6289]], "relaxed_in": "r²SCAN", "starting_structure": "a calculated one from the Alexandria database"}, "ground_state": {"method": "r²SCAN", "program": "dft", "energy_above_hull_meV_per_atom": 42, "magnetic_order": "antiferromagnetic", "kind_of_order_is_decided_in_this_method": false}, "notes_on_the_results": {"notes": ["It isn't an altermagnet, since a translation takes one spin's atoms to the other's, which makes the two spins' bands the same at every k-point. None of the orders that were searched is one.", "The remaining notes are on the crystal's structure and ground state.", "The magnetic order is undecided, since the lowest states are too close to rank with confidence."]}}